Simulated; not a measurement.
{"formula": "ZrOS", "space_group": "P2_13", "property": "second-order optical susceptibility", "method": {"name": "r²SCAN perturbation theory to third order, for the electrons at low frequency with the ions held", "program": "The DFT code, with our own scripts for the figures over directions", "known_error": "In our tests on 17 crystals with gaps over 1.5 eV in r²SCAN, a main entry was typically 15% from the one measured with infrared light and at worst 3 times it, in NaNO₂, and small entries were far rougher."}, "notes": ["The response has local fields but no excitons, and keeps r²SCAN's own gap, which is about 2.9 eV on its k-mesh, though a mesh can miss the band edges.", "d is half of χ⁽²⁾, in Voigt's notation with x, y and z along a, b and c. Symmetry, and Kleinman's at low frequency, gives the entries that aren't listed, and all change sign in the inverted crystal.", "A powder's d is Kurtz and Perry's root mean square over orientations, which ignores phase matching. The largest d is a size, without its sign.", "Miller's ratio is the powder's d over the cube of the mean linear susceptibility.", "A direction in square brackets is a lattice vector's.", "The remaining notes are on the crystal's structure and ground state.", "The gap in r²SCAN is typically 20 to 30% too narrow, by our tests."], "structure": {"cell": {"a": 5.723}, "sites": [["Zr", "4a", 0.3213, 0.3213, 0.3213], ["O", "4a", 0.905, 0.905, 0.905], ["S", "4a", 0.5821, 0.5821, 0.5821]], "relaxed_in": "r²SCAN", "starting_structure": "a measured one from the Crystallography Open Database"}, "values": {"powder_d_pm_per_V": 19.7, "largest_d_with_pump_and_harmonic_polarised_alike_pm_per_V": 26.9, "light_polarised_for_that_d": "along [111]", "d_pm_per_V": {"d14": 23.3}, "refractive_index": 2.647, "miller_ratio_pm_per_V": 0.091}, "ground_state": {"method": "r²SCAN", "program": "dft", "energy_above_hull_meV_per_atom": 0, "magnetic_order": "none"}, "notes_on_the_results": {"notes": ["The remaining notes are on the crystal's structure and ground state.", "An estimate puts this formula's other structure higher. It rests on a stored DFT result in the DFT code's r²SCAN+rVV10, shifted by a fit to the scale of the DFT code's r²SCAN. Only the shift depends on a structure that a learned potential relaxed."]}, "run_times": {"this_property": ["r²SCAN DFPT Raman tensors and χ⁽²⁾ with their ground state (12 atoms, 3×3×3 k-mesh, further k-points of its own for the field's response): 28 s on 16 vCPUs (AMD EPYC)."]}}